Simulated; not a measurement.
{"formula": "ThTe", "space_group": "Pm-3m", "property": "surface energy and work function", "of": {"face": "(1 1 0)", "termination": "ThTe, with ThTe at 2.72 Å beneath it as cut"}, "method": {"name": "r²SCAN+rVV10 on a slab", "program": "dft", "known_error": "In our r²SCAN tests, work functions were 0.2 eV too low on average and up to 0.7 (37 faces of 16 crystals), and five elements' mean surface energies within 21% of measurement; compounds' are untested."}, "notes": ["The surface stress is rough: in our test on one face of a metal, it went from 0.8 to 1.9 N/m with the mesh and the thickness.", "The cut breaks 19.1 Th–Te (3.33 Å) and 9.6 Th–Th (3.85 Å) bonds per nm², for the two new faces together.", "The slab is bare and stoichiometric. A learned potential (PET-OMat) chose its cut and starting positions, from which r²SCAN+rVV10 relaxed it. A reconstruction may have been missed, and no other thickness was tried.", "The values leave out spin–orbit coupling."], "structure": {"cell": {"a": 3.846}, "sites": [["Th", "1a", 0, 0, 0], ["Te", "1b", 0.5, 0.5, 0.5]], "relaxed_in": "r²SCAN+rVV10", "starting_structure": "a measured one from the Crystallography Open Database", "slab": {"atoms": 12, "thickness_A": 16.3, "surface_cell": {"a": 3.85, "b": 5.44, "gamma": 90.0}}}, "values": {"surface_energy_J_per_m2": 1.11, "work_function_eV": 2.62, "tensile_surface_stress_averaged_over_directions_N_per_m": 1.2, "outer_atoms_move_out_from_slab_middle_A": {"Te": 0.09, "Th": -0.17}}, "ground_state": {"method": "r²SCAN+rVV10", "program": "dft", "energy_above_hull_meV_per_atom": 0, "magnetic_order": "none"}, "run_times": {"this_property": ["The learned potential PET-OMat, first guess at the structure, which DFT may not use (2 atoms): 10 s on 4 vCPUs (Intel Xeon).", "The learned potential PET-OMat, screening and relaxations of candidate slabs, 3 runs (at most 112 atoms): from 14 s (1 face) to 24 s (8 faces) on 16 vCPUs (Intel Xeon), summing to 53 s.", "r²SCAN+rVV10 relaxation in a fixed cell, 5 runs (cell with vacuum): from 16 s (16 atoms, 49 k-points, 4 steps) to 64 s (28 atoms, 28 k-points, 5 steps) on 16 vCPUs (AMD EPYC), summing to 2.9 min.", "r²SCAN+rVV10 single point, 5 runs (cell with vacuum): from 14 s (16 atoms, 100 k-points) to 53 s (28 atoms, 60 k-points) on 16 vCPUs (AMD EPYC), summing to 2.5 min.", "r²SCAN+rVV10 single point, 4 runs: from 15 s (2 atoms, 3,000 k-points) to 43 s (4 atoms, 1,800 k-points) on 4 vCPUs (AMD EPYC), summing to 1.8 min.", "Together these used 1.8 vCPU-hours.", "These runs were for 5 cuts of its faces together."]}}